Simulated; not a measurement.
{"formula": "RbOH·H2O", "space_group": "Cmc2_1", "property": "point defect", "of": {"defect": "O vacancy", "site": ["O", "4a", 0, 0.4666, 0.1015]}, "method": {"name": "DD-RSH-CAM supercell at one k-point, with the atoms held where r²SCAN left them after a search in PBEsol, and corrected for its size", "program": "VASP 6.6.1, with our DFT code for the band gap and the permittivities, and pydefect 0.10.1 for the correction", "known_error": "Seven anion vacancies' levels were 0.2 eV from measured ones on average."}, "notes": ["In our tests on nine oxides of Zn, Cd or main-group metals, DD-RSH-CAM's gap was always wider than the measured one, by 0.7 eV on average. So this gap may be too wide, and levels may lie nearer one edge or both than is given.", "The remaining notes are on the crystal's structure and ground state.", "The gap in r²SCAN is typically 20 to 30% too narrow, by our tests."], "caution": "Some of these results are doubtful; see the notes after them.", "structure": {"cell": {"a": 4.225, "b": 10.909, "c": 5.973}, "sites": [["Rb", "4a", 0, 0.1526, 0], ["O", "4a", 0, 0.1592, 0.4905], ["O", "4a", 0, 0.4666, 0.1015], ["H", "4a", 0, 0.4892, 0.2582], ["H", "8b", 0.1914, 0.1088, 0.5355]], "relaxed_in": "r²SCAN", "starting_structure": "a calculated one from the Materials Project"}, "values": {"host_band_gap_eV": 9.18, "stable_charges": [2, 0], "further_charges_may_be_stable": true, "transition_levels": [{"charges": "+2/0", "above_valence_band_eV": 5.39, "below_conduction_band_eV": 3.79}]}, "ground_state": {"method": "r²SCAN", "program": "our DFT code", "energy_above_hull_meV_per_atom": 0, "magnetic_order": "none"}, "notes_on_the_results": {"notes": ["Charges from +2 to 0 were calculated, in a supercell of 72 atoms whose images lie 10.3 Å apart. There, at one mean-value k-point, away from Γ, VASP relaxed eight defect structures with PBEsol, and then, with r²SCAN, the best at each charge that the defect held. A relaxation stops, often at its first step in the second functional, once it is predicted to gain under 4 meV more in the first or 8 meV in the second, and that gain is counted. One that runs out of steps may have up to 50 meV left. The size correction (after Kumagai and Oba) uses a static permittivity of 5.1 to 8.0 by axis. Of two sites it is on the one that is lowest at a charge of +2, by 0.33 eV in PBEsol. Its other charges were started only there, and on another site its levels may differ.", "VASP then ran DD-RSH-CAM on three of the defect's structures and on the perfect cell, with the atoms held. Those are the states that were stable in r²SCAN or might become so, and the hybrid hasn't tested any other charge. The valence-band top is the perfect cell's highest level, moved by r²SCAN's step from its k-point to the true top, and the gap of 9.2 eV is DD-RSH-CAM's by our DFT code. DD-RSH-CAM's share of exact exchange falls from 100% at short range to 43% at long range, which is the inverse of the crystal's electronic permittivity, and is half way between at 0.4 Å.", "As the Fermi level rises through the gap, the defect's charge goes from +2 to 0. (+2/0) lies 5.39 eV above the valence-band top and 3.79 eV below the conduction-band bottom. It takes more than one electron at once (negative U), and there the charge +1 lies 0.89 eV higher. No negative state was found to be stable in the gap.", "Counting from the valence-band top, the study from r²SCAN's energies, in HSE06's gap of 6.1 eV, has (+2/0) at 3.01 eV. That puts (+2/0) 3.13 eV below HSE06's conduction-band bottom.", "At a charge of +2, one H atom nearby moves 2.5 Å away from the site, and then has 1 O at 1.00 Å. At a charge of 0, one H atom nearby moves 1.7 Å, into the empty site, and then has 3 H at 1.52 to 1.65 Å.", "At a charge of +2, DD-RSH-CAM leaves a force of 2.1 eV/Å, net of any in the perfect cell, on an atom, so that state might gain up to some tenths of an eV by relaxing.", "No run was made at a negative charge, since the search stops where PBEsol shows no level of the defect's own for more electrons, so such a state isn't ruled out.", "At a charge of 0 it has in effect become H on O's site beside a vacancy of H. No barrier to that change was calculated, so a plain vacancy may persist, with other levels. Only the nearest neighbours are listed, so longer bonds may be left out.", "Another form of this crystal is 1 meV per atom lower, so this one may be unstable to a distortion that this supercell can't hold."]}, "run_times": {"this_property": ["Our DFT code, r²SCAN DFPT permittivity and Born charges with their ground state (12 atoms, 80 k-points, further k-points of its own for the field's response): 10 s on 16 vCPUs (AMD EPYC).", "Our DFT code, RPA@r²SCAN dielectric matrix at one q-point with its ground state (12 atoms, 6 k-points, 1,235 empty bands, 150 eV screening cutoff): 43 s on 16 vCPUs (Intel Xeon).", "Our DFT code, DD-RSH-CAM single point (12 atoms, 48 k-points): 27 s on 16 vCPUs (Intel Xeon).", "Our DFT code, DD-RSH-CAM's screened stand-in single point with band energies (12 atoms, 48 k-points, bands at 1 k-point): 33 s on 16 vCPUs (Intel Xeon).", "Our DFT code, r²SCAN single point (12 atoms, 80 k-points): 7 s on 4 vCPUs (Intel Xeon).", "Our DFT code, HSE06 single point with band energies (12 atoms, 48 k-points, bands at 1 k-point): 20 s on 16 vCPUs (Intel Xeon).", "Our DFT code, r²SCAN single point with band energies (12 atoms, 144 k-points, bands at 4 k-points): 13 s on 4 vCPUs (Intel Xeon).", "Our DFT code, r²SCAN DFPT Γ-point phonons, permittivity and Born charges with their ground state (12 atoms, 80 k-points, further k-points of its own for the field's response): 17 s on 16 vCPUs (AMD EPYC).", "pydefect, finite-size charge corrections, 10 runs: 2 to 3 s each on 4 vCPUs, summing to 21 s.", "Its runs, timed or not, include those on the perfect crystal, and the semilocal search for the defect's structures."]}}